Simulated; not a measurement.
{"formula": "BaBiSbO6", "space_group": "P-31c", "property": "doping limits", "method": {"name": "r²SCAN supercells of the charged native defects, at one k-point, corrected for their size, and set against HSE06's band edges", "program": "VASP 6.6.1, with our DFT code for the band edges and the permittivity, and pydefect 0.10.1 for the correction", "known_error": "Where two crystals' limits differed by 0.75 eV or more, the one with the lower value had reached the higher measured carrier density in 26 of 26 p-type pairs, mostly against three oxides, and 36 of 47 n-type ones, and in wide gaps the limits can be too hopeful by 0.7 eV or more."}, "notes": ["The limits are from vacancies of Ba, Bi, Sb and O; interstitial Ba, Bi, Sb and O; the antisites O on Ba, O on Bi, O on Sb, Ba on O, Bi on O, Bi on Ba, Sb on O, Sb on Ba, Ba on Bi, Bi on Sb and Sb on Bi. Net charges are in brackets, with any spin. With its electrons paired, each is taken at its usual charges, or, if it has none, at growing charges of both signs, up to one that is too great for it, and beyond 4 only as far as its ions' full charges lead. Unpaired electrons are tried where one of those states has a level for them. A listed state needn't be the defect's stable one anywhere in the gap, and at a high charge may include carriers that the host traps beside it. The supercell has 54 atoms, and its images lie 9.5 Å apart. There, at one mean-value k-point, away from Γ, VASP relaxed 131 defect structures with PBEsol, and then, with r²SCAN, each defect's best at each charge that it held. A relaxation stops, often at its first step in the second functional, once it is predicted to gain under 4 meV more in the first or 8 meV in the second, and that gain is counted. One that runs out of steps may have up to 50 meV left. The size correction (after Kumagai and Oba) uses a static permittivity of 8.1 to 11.6 by axis.", "A limit is the Fermi level at which the first of these native defects costs nothing, and says nothing of whether a dopant dissolves or is shallow.", "The remaining notes are on the crystal's structure and ground state.", "The gap in r²SCAN is typically 20 to 30% too narrow, by our tests."], "structure": {"cell": {"a": 5.469, "c": 11.574}, "sites": [["Ba", "2b", 0, 0, 0], ["Bi", "2c", "1/3", "2/3", 0.25], ["Sb", "2d", "2/3", "1/3", 0.25], ["O", "12i", 0.0149, 0.39, 0.6507]], "relaxed_in": "r²SCAN", "starting_structure": "a calculated one from the Alexandria database"}, "values": {"host_band_gap_eV": 3.36, "p_type_limit_above_valence_band_eV": 1.23, "n_type_limit_below_conduction_band_eV": null, "growth_for_these_limits": "the one that needs the least gas"}, "ground_state": {"method": "r²SCAN", "program": "our DFT code", "energy_above_hull_meV_per_atom": 3, "magnetic_order": "none"}, "notes_on_the_results": {"notes": ["Aligned by the mean electrostatic potential, HSE06's valence-band top lies 0.77 eV below r²SCAN's, and its conduction-band bottom 0.26 eV above r²SCAN's, whose gap is 2.32 eV with the supercell's settings. These values leave out spin–orbit coupling, which widens the ground state's gap by 0.03 eV. The chemical potentials are bounded by the crystal's competing phases, calculated in our DFT code with r²SCAN at 0 K, and by O₂ at 1000 K and 1 bar, with free energies from CODATA and the NIST-JANAF tables. Any lower form of its own formula is ignored. These energies put the crystal 3 meV per atom above its competing phases of other formulas, which is within the functional's error, so it is taken as level with them, which narrows the chemical potentials' range or fixes them.", "p-type limit: 1.23 eV, counted from the valence-band top into the gap. With the Fermi level there, interstitial Bi (3+) costs nothing. This is with chemical potentials, counted from the elements at 0 K, of −6.51 eV for Ba, −3.03 eV for Bi, −5.63 eV for Sb and −0.15 eV for O, in equilibrium with solid BaBi₂O₆ (structure by analogy), solid BaSb₂O₆ from the Materials Project, solid Bi₄O₇ from the Materials Project and solid Ba₂Bi₂O₇ (structure by analogy). By these energies the crystal can't form from O₂ at 1000 K and 1 bar (−1.10 eV for O), so the growth that needs the least of that gas is taken, whether or not it is the best. For p-type doping it is usually the worst. The limit depends on how stable solid BaBi₂O₆ and solid Ba₂Bi₂O₇ really are, for which only a predicted structure was used.", "In that growth, with the Fermi level at the valence-band top, the formation energies, in the order in which the donors would pin it, are −3.70 eV for interstitial Bi (3+), −3.99 eV for interstitial Bi (4+, spin 1/2), −4.73 eV for Bi on O (5+), −0.92 eV for Bi on Ba (+), −1.83 eV for interstitial Ba (2+), −4.23 eV for interstitial Bi (5+), −3.32 eV for Bi on O (4+, spin 1/2), −1.61 eV for the O vacancy (2+), −3.88 eV for interstitial Sb (5+), −4.50 eV for Bi on O (6+, spin 1/2), −4.27 eV for Bi on O (7+), −2.39 eV for Ba on O (4+), −1.73 eV for Bi on O (3+), −3.99 eV for Sb on O (7+), −3.31 eV for Sb on O (6+, spin 1/2), −2.40 eV for Sb on O (5+), −1.91 eV for interstitial Sb (4+, spin 1/2), −1.29 eV for Ba on O (3+, spin 1/2), −0.71 eV for interstitial Sb (3+), −0.92 eV for Sb on O (4+, spin 1/2), −0.08 eV for Ba on O (2+), −0.04 eV for the O vacancy (+, spin 1/2), 1.11 eV for Sb on Ba (3+), 1.91 eV for O on Sb (3+), 2.34 eV for O on Bi (3+), 2.59 eV for O on Ba (3+, spin 3/2), 2.15 eV for O on Sb (2+, spin 3/2), 2.33 eV for Sb on Ba (2+, spin 1/2), 3.78 eV for O on Ba (2+, spin 1), 3.83 eV for O on Bi (2+, spin 1/2), 2.49 eV for Sb on Ba (+), 3.97 eV for O on Ba (+, spin 1/2), 5.05 eV for O on Sb (+, spin 1) and 5.32 eV for O on Bi (+, spin 1). Where a defect costs more at a greater charge, by these energies it never takes that charge with the Fermi level in the gap. For Bi on O (+), Sb on O (+), Sb on O (3+), Sb on O (2+) and a lower form of Sb on Ba (3+) there is only a rough estimate from PBEsol, by which each would pin the Fermi level later. Interstitial Bi (3+) has 6 O at 2.38 Å.", "n-type limit: not settled, since a calculation gave no energy for O on Ba (4−), which might pin first. The structures that did settle put it at −0.77 eV or more, counted from the conduction-band bottom into the gap. Only with the Fermi level at that value would interstitial O (2−) cost nothing. This is in the same growth. The limit depends on how stable solid BaBi₂O₆ and solid Ba₂Bi₂O₇ really are, for which only a predicted structure was used.", "In that growth, with the Fermi level at the conduction-band bottom, the formation energies, in the order in which the acceptors would pin it, are 1.55 eV for interstitial O (2−), 1.69 eV for the Ba vacancy (2−), 5.25 eV for the Sb vacancy (5−), 6.02 eV for the Bi vacancy (5−), 3.63 eV for O on Ba (3−, spin 1/2), 4.92 eV for the Sb vacancy (4−, spin 1/2), 3.90 eV for O on Sb (3−), 4.08 eV for Ba on Bi (3−), 5.47 eV for the Bi vacancy (4−, spin 1/2), 4.52 eV for O on Bi (3−), 1.67 eV for interstitial O (−, spin 1/2), 3.58 eV for O on Ba (2−, spin 1), 3.97 eV for O on Sb (2−, spin 1/2), 4.20 eV for Ba on Bi (2−, spin 1/2), 4.75 eV for O on Bi (2−, spin 1/2), 3.80 eV for O on Ba (−, spin 1/2), 4.64 eV for the Ba vacancy (−, spin 1/2), 4.81 eV for O on Sb (−) and 5.29 eV for O on Bi (−, spin 1). Where a defect costs more at a greater charge, by these energies it never takes that charge with the Fermi level in the gap. For Bi on O (−) there is only a rough estimate from PBEsol, by which it would pin the Fermi level later. Interstitial O (2−) has 1 Sb at 2.06 Å, 1 Bi at 2.23 Å, 2 O at 2.42 to 2.49 Å and 2 Ba at 2.77 to 2.82 Å, and one O atom has moved 0.9 Å away from it.", "HSE06 often falls short in a gap this wide. DD-RSH-CAM, a hybrid whose exact exchange follows the crystal's screening in r²SCAN, puts the band edges 4.9 eV apart, by our DFT code and without spin–orbit coupling. In oxides that is often 0.5 eV or more too wide. With its edges in place of HSE06's, the same defects would give a p-type limit of 2.37 eV. In our tests on four oxides and nitrides, published n-type limits lay within about 0.2 eV of DD-RSH-CAM's, and three p-type ones between the two hybrids'.", "O on Ba (4+), O on Bi (4+), Bi on Ba (3+), Bi on Ba (2+) and Sb on Ba (4+) are left out, since each doesn't hold that charge here, and takes electrons from the valence band or from distant atoms. O on Bi (5−), O on Bi (4−), O on Sb (5−), O on Sb (4−), Ba on O (2−), Bi on O (3−), Bi on Sb (2−), Bi on Sb (−), Sb on O (−), Sb on Bi (2−) and Sb on Bi (−) are left out, since each doesn't hold that charge here, and gives electrons to the conduction band or to distant atoms. Whether a defect holds a charge was tested only in PBEsol or r²SCAN, so a state that is left out might be held with the Fermi level between r²SCAN's band edge and HSE06's. A hole or an electron in a wide orbital that is made of a band's own states is taken to move with that band's edge from r²SCAN to HSE06. The formation energies above include that change, which is 0.77 eV for Sb on Ba (2+, spin 1/2) and 0.77 eV for the Ba vacancy (−, spin 1/2)."]}, "run_times": {"this_property": ["Our DFT code, r²SCAN single point (18 atoms, 48 k-points): 9 s on 4 vCPUs (AMD EPYC).", "Our DFT code, HSE06 single point with band energies (18 atoms, 48 k-points, bands at 1 k-point): 61 s on 16 vCPUs (AMD EPYC).", "Our DFT code, r²SCAN single point with band energies (18 atoms, 75 k-points, bands at 4 k-points): 12 s on 4 vCPUs (AMD EPYC).", "Our DFT code, r²SCAN DFPT Γ-point phonons, permittivity and Born charges with their ground state (18 atoms, 75 k-points, further k-points of its own for the field's response): 55 s on 16 vCPUs (AMD EPYC).", "pydefect, finite-size charge corrections, 193 runs: 2 to 4 s each on 4 vCPUs (AMD EPYC), summing to 7.5 min.", "Our DFT code, r²SCAN DFPT permittivity and Born charges with their ground state (18 atoms, 75 k-points, further k-points of its own for the field's response): 16 s on 16 vCPUs (AMD EPYC).", "Our DFT code, RPA@r²SCAN dielectric matrix at one q-point with its ground state (18 atoms, 4 k-points, 1,251 empty bands, 150 eV screening cutoff): 27 s on 16 vCPUs (AMD EPYC).", "Our DFT code, DD-RSH-CAM single point (18 atoms, 48 k-points): 47 s on 16 vCPUs (AMD EPYC).", "Our DFT code, DD-RSH-CAM's screened stand-in single point with band energies (18 atoms, 48 k-points, bands at 1 k-point): 82 s on 16 vCPUs (AMD EPYC).", "Its runs, timed or not, include those on the perfect crystal, and any on an element, but not those behind its hull of competing phases."]}}